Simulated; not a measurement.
{"formula": "RhAgIn2", "space_group": "P4/mmm", "property": "optical response and colour of a metal", "method": {"name": "r²SCAN", "program": "dft", "known_error": "In our tests on 21 metals, its reflectance near 633 nm missed the measured one by 4 percentage points in the median, but by 19 to 28 in copper, TiN and AuAl₂, and in an earlier test by 38 in VN."}, "notes": ["The spectrum is that of independent particles, without local fields or spin–orbit coupling. The free electrons' damping isn't calculated, but taken as 0.1 eV. The transitions between bands are smeared by 0.1 eV, and their lifetimes, which would smooth peaks and dips, are left out.", "A reflectance is a flat surface's at normal incidence, and the colour is that of its mirror reflection in daylight. They and ε are means over polarisations. The film is free-standing and has that mean ε, and the sunlight is AM1.5G. The sphere is far smaller than the wavelength, and a value for a range is a mean over photon energy. The dip is the lowest clear local minimum from 390 to 750 nm, and its place is only rough.", "r²SCAN puts the filled d bands of Ag too high, so any transitions from them begin too low, in a true metal by some tenths of an eV.", "The lowest plasmon is taken as the first energy at which ε₁ rises through zero with an ε₂ under 2, or under 5 if that zero is sharp. The strongest peak of energy loss can lie far higher. Over 8 eV ε₁ often grazes zero, so the plasmon can be many eV wide, and another zero could have counted. Its energy hasn't been tested against measurement."], "values": {"unscreened_plasma_energy_of_free_electrons_eV": 5.77, "least_unscreened_plasma_energy_over_polarisations_eV": 5.35, "polarisation_of_plasmon_and_onset": "along c", "lowest_plasmon_eV": 11.68, "interband_onset_eV": null, "reflectance_percent": {"450 nm": 47, "550 nm": 55, "633 nm": 58, "650 nm": 58}, "permittivity_at_633_nm": {"ε1": -5.2, "ε2": 16}, "dip_in_reflectance": {"wavelength_nm": 410, "reflectance_percent": 42}, "interband_ε2": {"0.5 eV": 38, "0.75 eV": 50, "1 eV": 39, "1.25 eV": 24, "1.5 eV": 17, "2 eV": 15, "3 eV": 10, "5 eV": 8.2}, "plasmonic_quality_−ε1/ε2_at_633_nm": 0.32, "colour_CIELAB": {"L*": 79, "a*": 0, "b*": 8, "C*": 8}, "sunlight_absorbed_by_an_opaque_piece_percent": 37, "daylight_through_a_10_nm_film_percent": 30, "width_of_hyperbolic_range_eV": 0.0, "absorption_of_a_small_sphere_in_water_um2_per_um3": {"400 to 700 nm": 20, "700 to 1350 nm": 5.5}, "mean_interband_ε2_from_800_to_2500_nm": 34}, "structure": {"cell": {"a": 3.235, "c": 6.949}, "sites": [["Rh", "1a", 0, 0, 0], ["Ag", "1b", 0, 0, 0.5], ["In", "2h", 0.5, 0.5, 0.2286]], "relaxed_in": "r²SCAN", "starting_structure": "a calculated one from the Alexandria database"}, "ground_state": {"method": "r²SCAN", "program": "dft", "energy_above_hull_meV_per_atom": 114, "magnetic_order": "none"}, "notes_on_the_results": {"notes": ["The free electrons' plasma energy is 5.77 eV (5.3 across c and 6.5 along c). The plasmon is given for light polarised along c, where the crystal conducts best. With the transitions between bands, the lowest plasmon lies at 11.68 eV, where that polarisation's ε₁ rises through zero and ε₂, with the free electrons' part, is 1.5.", "Up to 8 eV, the mean ε₂ of the transitions between bands has a local peak of 50 at 0.8 eV. For light polarised along c, the ε₂ of the transitions between bands is already over 1 at 0.3 eV, the lowest energy that is looked at, so no onset is given. A clear window, in which it stays under 1 just above the plasmon, is looked for only where the plasmon lies under 5 eV.", "At 633 nm, depending on the polarisation, it reflects 55% across c and 65% along c, a contrast of 10 points.", "The absorption of a small sphere of it in water has no strong, clear peak between 0.5 and 5 eV, but rises to 64 μm² per μm³ by 5 eV. The sphere's plasmon needs ε₁ near −3.5 and a small ε₂.", "From 2.93 eV to 4.00 eV, ε₁ is negative for one polarisation and positive for another. But to count as hyperbolic it has to be larger in size than ε₂ in both, and no such range is 0.05 eV wide. Within that stretch it comes nearest at 3.28 eV, where ε is 2.4 + 11i across c and −2.6 + 11i along c."]}, "run_times": {"this_property": ["r²SCAN single point with independent-particle optics (4 atoms, 784 k-points, 196-point k-mesh for the optics, 59 bands, k·p interpolation between the k-points): 39 s on 4 vCPUs (Intel Xeon)."]}}